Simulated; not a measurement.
{"formula": "MnGaIO6", "space_group": "P-31c", "property": "band gap", "method": {"name": "HSE06, without phonons or spin–orbit coupling, but for the values that name the coupling", "program": "dft", "known_error": "We have no test on such magnets, and in our tests on 44 magnetic insulators of 3d metals HSE06 missed the measured gap by 0.7 eV on average."}, "notes": ["Excitations within a partly filled d shell can absorb light far below this gap.", "That is with the moments along c, and is only an estimate, since a magnet's band edges may be other states in the two methods.", "The remaining notes are on the crystal's structure and ground state.", "r²SCAN can choose the wrong magnetic order, or give one to a crystal that really has none."], "values": {"band_gap_eV": 2.91, "gap_type": "direct", "valence_top_at": "Γ", "conduction_bottom_at": "Γ", "least_direct_gap_eV": 2.91, "band_gap_with_spin_orbit_eV": 2.91}, "structure": {"cell": {"a": 5.051, "c": 9.275}, "sites": [["Mn", "2b", 0, 0, 0], ["Ga", "2c", "1/3", "2/3", 0.25], ["I", "2d", "2/3", "1/3", 0.25], ["O", "12i", 0.0136, 0.3662, 0.6365]], "relaxed_in": "r²SCAN", "starting_structure": "a calculated one from the Alexandria database"}, "ground_state": {"method": "r²SCAN", "program": "dft", "energy_above_hull_meV_per_atom": 160, "band_gap_eV": 1.37, "band_gap_with_spin_orbit_eV": 1.37, "magnetic_order": "antiferromagnetic"}, "notes_on_the_results": {"notes": ["Spin–orbit coupling doesn't change the gap in r²SCAN on this structure, and so is taken not to change HSE06's."]}, "run_times": {"this_property": ["HSE06 single point with band energies (18 atoms, 48 k-points, bands at 2 k-points, spin-polarised): 71 s on 16 vCPUs (Intel Xeon)."]}}